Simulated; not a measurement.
{"formula": "Ca8N5", "space_group": "F-43m", "property": "a calculation that gave no result", "of": {"calculation": "magnetocrystalline anisotropy", "settings": {"functional": "r2SCAN", "self-consistent": false}}, "method": {"name": "magnetocrystalline anisotropy, for the crystal as relaxed in r²SCAN", "program": "dft"}, "notes": ["The remaining notes are on the crystal's structure and ground state.", "r²SCAN can give a metal moments that are too large, or that the real one lacks, and can choose the wrong order."], "caution": "The crystal's structure or ground state is in some doubt; see the notes after the results.", "structure": {"cell": {"a": 10.195}, "sites": [["Ca", "16e", 0.1349, 0.1349, 0.1349], ["Ca", "16e", 0.6093, 0.6093, 0.6093], ["N", "4a", 0, 0, 0], ["N", "16e", 0.3776, 0.3776, 0.3776]], "relaxed_in": "r²SCAN", "starting_structure": "a calculated one from the Alexandria database"}, "ground_state": {"method": "r²SCAN", "program": "dft", "energy_above_hull_meV_per_atom": 44, "magnetic_order": "ferromagnetic", "kind_of_order_is_decided_in_this_method": false}, "notes_on_the_results": {"notes": ["No orbital moments are given, since the spins' response to spin–orbit coupling could not be solved. By its cubic symmetry the crystal has no anisotropy of second order.", "The remaining notes are on the crystal's structure and ground state.", "The magnetic order is undecided, since a rougher run with opposed spins, which are slight within the atomic spheres, ended near or below parallel spins and wasn't followed up.", "The ground state's bands, in r²SCAN, touch or overlap only slightly, and that functional can close a real gap."]}, "run_times": {"this_calculation": ["r²SCAN single point with force-theorem magnetic anisotropy, stopped by an error (13 atoms, 5×5×5 k-mesh, spin-polarised): 27 s on 16 vCPUs (AMD EPYC)."]}}